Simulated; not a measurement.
{"formula": "MgIr2Sn", "space_group": "P4/mmm", "property": "plasma frequency and Fermi velocity", "method": {"name": "r²SCAN", "program": "The DFT code and BoltzTraP2 26.3.1", "known_error": "In our tests on 28 metals, its plasma frequencies missed the measured ones by 13% in the median and were mostly too high, most of all in the magnets Fe and FeSn, at 1.7 and 2.6 times the measured."}, "notes": ["BoltzTraP2 interpolated the bands from 5168 irreducible k-points. The sums over the Fermi surface are at 300 K, without spin–orbit coupling. The plasma frequency is Drude's, unscreened. All electrons are taken to have one mean free path λ, which isn't calculated. Correlations that make electrons heavier are left out."], "caution": "The crystal's structure or ground state is in some doubt; see the notes after the results.", "values": {"plasma_frequency_eV": 5.0, "rms_fermi_velocity_1e5_m_per_s": 7.17, "resistivity_times_mean_free_path_1e-16_ohm_m2": 14.9, "lowest_plasma_frequency_eV": 4.22, "highest_plasma_frequency_eV": 6.27, "resistivity_times_mean_free_path_along_best_axis_1e-16_ohm_m2": 8.93, "resistivity_times_mean_free_path_along_worst_axis_1e-16_ohm_m2": 22.4}, "structure": {"cell": {"a": 4.28, "c": 3.445}, "sites": [["Mg", "1a", 0, 0, 0], ["Ir", "2e", 0, 0.5, 0.5], ["Sn", "1c", 0.5, 0.5, 0]], "relaxed_in": "r²SCAN", "starting_structure": "a calculated one from the Open Quantum Materials Database"}, "ground_state": {"method": "r²SCAN", "program": "dft", "energy_above_hull_meV_per_atom": 25, "magnetic_order": "none"}, "notes_on_the_results": {"notes": ["The plasma frequency is 4.22 eV in the ab plane and 6.27 along c, with a root mean square of 5.00. On their own k-mesh, these sums have 0.29 states per eV and atom at the Fermi level.", "The resistivity times λ is 22.4 × 10⁻¹⁶ Ω m² in the ab plane and 8.93 along c, with a harmonic mean of 14.9.", "The remaining notes are on the crystal's structure and ground state.", "Another structure of this formula, one from the Materials Project in space group Fm-3m, lies 6 meV per atom below the crystal."]}, "run_times": {"this_property": ["r²SCAN single point with band energies, 7 runs (4 atoms, 686 k-points): from 8 s to 15 s (both of those: bands at 320 k-points) on 4 vCPUs (AMD EPYC), summing to 74 s.", "r²SCAN single point with band energies, 3 runs (4 atoms, 686 k-points): from 10 s (bands at 1,904 k-points) to 27 s (bands at 2,584 k-points) on 16 vCPUs, summing to 49 s.", "BoltzTraP2, band interpolation and Boltzmann transport, 4 runs (4 atoms, 5 bands): from 9 s (120 irreducible k-points) to 39 s (1,904 irreducible k-points) on 4 vCPUs (AMD EPYC), summing to 71 s.", "BoltzTraP2, band interpolation and Boltzmann transport (4 atoms, 5 bands, 5,168 irreducible k-points): 2.8 min on 32 vCPUs (AMD EPYC).", "Together these used 1.9 vCPU-hours."]}}